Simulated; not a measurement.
{"formula": "TaNb2Pd8", "space_group": "C2/m", "property": "orbital make-up of the electronic states", "method": {"name": "r²SCAN, with Löwdin's projections of the states", "program": "our DFT code", "known_error": "In our tests on 61 crystals, our DFT code and VASP agreed within 0.05 eV on a centre and 1 point on a share nine times in ten, but another choice of orbitals often changes a share by 10 to 60% of itself, and typically moves a centre by 0.1 eV, or by 0.3 for an early metal's d and 0.7 for a metal's p."}, "notes": ["Our DFT code projects the states on free atoms' orbitals, made orthogonal by Löwdin's method, and our own script averages over energy, so counts and shares are approximate.", "A shell's centre is the mean energy of the middle 80% of its filled states, over all its element's atoms, and its marks are the means around their 10% and 90% points. Its count includes its share of the bonds, so a formally empty shell has one too.", "Energies are from the Fermi level, and states are counted down to −12 eV, or −17 for Ta 5d and Nb 4d. A shell may have gaps between its marks, so its centre is a mean and needn't be a level. Weight in a distant band can pull a mark far out, and the centre too.", "Densities of states are of both spins, and are converged to about 5%, except beside narrow peaks and in dips. Those at the Fermi level are averaged over about 0.1 eV, so beside a steep edge they take in its tail.", "The rest of the states lies in shells that aren't named, such as most elements' outer s, or in no orbital, as between the atoms. Most metals' empty p shells aren't projected on, so their neighbours' counts and shares take in part of that weight.", "These states are calculated without spin–orbit coupling, which would split Ta 5d."], "structure": {"cell": {"a": 14.19, "b": 3.953, "c": 6.404, "beta": 108.13}, "sites": [["Ta", "2a", 0, 0, 0], ["Nb", "4i", 0.2819, 0, 0.3476], ["Pd", "4i", 0.0981, 0, 0.4454], ["Pd", "4i", 0.1796, 0, 0.9109], ["Pd", "4i", 0.3589, 0, 0.8106], ["Pd", "4i", 0.4582, 0, 0.2637]], "relaxed_in": "r²SCAN", "starting_structure": "a calculated one from the Alexandria database"}, "values": {"filled_shells": {"Ta 5d": {"electrons_per_atom": 3.7, "centre_eV": -3.15, "lower_mark_eV": -5.6, "upper_mark_eV": -0.5}, "Nb 4d": {"electrons_per_atom": 4.1, "centre_eV": -2.91, "lower_mark_eV": -5.5, "upper_mark_eV": -0.4}, "Pd 4d": {"electrons_per_atom": 9.2, "centre_eV": -3.58, "lower_mark_eV": -5.4, "upper_mark_eV": -1.7}}, "states_at_the_fermi_level_per_eV_per_atom": 0.69, "mean_states_per_eV_per_atom_in_ranges_from_the_fermi_level": {"−1.5 to 0 eV": 0.64, "−0.3 to 0 eV": 0.56, "0 to 0.3 eV": 0.78, "0 to 1.5 eV": 0.68}, "shares_at_the_fermi_level_percent": {"Nb 4d": 40, "Pd 4d": 33, "Ta 5d": 11, "the rest": 16}, "states_at_the_fermi_level_per_eV_per_atom_of_its_element": {"Ta 5d": 0.84, "Nb 4d": 1.54, "Pd 4d": 0.31}}, "ground_state": {"method": "r²SCAN", "program": "our DFT code", "energy_above_hull_meV_per_atom": 77, "magnetic_order": "none"}, "notes_on_the_results": {"notes": ["Within 1.5 eV of the Fermi level the density of states, per eV and atom and averaged over about 0.1 eV, is highest (1.01) at the upper end of that range. Within 1.5 eV of the Fermi level it is lowest (0.47) at +1.00 eV."]}, "run_times": {"this_property": ["Our DFT code, r²SCAN single point with density of states (11 atoms, 486 k-points, 3,179-point k-mesh for the density of states): 89 s on 16 vCPUs (Intel Xeon)."]}}